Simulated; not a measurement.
{"formula": "Ba2La3Si7", "space_group": "P-62m", "property": "optical response and colour of a metal", "method": {"name": "r²SCAN", "program": "dft", "known_error": "In our tests on 21 metals, its reflectance near 633 nm missed the measured one by 4 percentage points in the median, but by 19 to 28 in copper, TiN and AuAl₂, and in an earlier test by 38 in VN."}, "notes": ["The spectrum is that of independent particles, without local fields or spin–orbit coupling. The free electrons' damping isn't calculated, but taken as 0.1 eV. The transitions between bands are smeared by 0.1 eV, and their lifetimes, which would smooth peaks and dips, are left out.", "A reflectance is a flat surface's at normal incidence, and the colour is that of its mirror reflection in daylight. They and ε are means over polarisations. The film is free-standing and has that mean ε, and the sunlight is AM1.5G. The sphere is far smaller than the wavelength, and a value for a range is a mean over photon energy. The dip is the lowest clear local minimum from 390 to 750 nm, and its place is only rough.", "r²SCAN misplaces the f levels of La, so the transitions from or to them are unreliable.", "The lowest plasmon is taken as the first energy at which ε₁ rises through zero with an ε₂ under 2, or under 5 if that zero is sharp. The strongest peak of energy loss can lie far higher. Over 8 eV ε₁ often grazes zero, so the plasmon can be many eV wide, and another zero could have counted. Its energy hasn't been tested against measurement."], "values": {"unscreened_plasma_energy_of_free_electrons_eV": 2.09, "least_unscreened_plasma_energy_over_polarisations_eV": 1.12, "polarisation_of_plasmon_and_onset": "along c", "lowest_plasmon_eV": 12.39, "interband_onset_eV": null, "reflectance_percent": {"450 nm": 42, "550 nm": 48, "633 nm": 50, "650 nm": 50}, "permittivity_at_633_nm": {"ε1": 6.1, "ε2": 20}, "dip_in_reflectance": {"wavelength_nm": 440, "reflectance_percent": 41}, "interband_ε2": {"0.5 eV": 44, "0.75 eV": 29, "1 eV": 23, "1.25 eV": 18, "1.5 eV": 14, "2 eV": 19, "3 eV": 12, "5 eV": 7.9}, "colour_CIELAB": {"L*": 75, "a*": -1, "b*": 6, "C*": 6}, "sunlight_absorbed_by_an_opaque_piece_percent": 51, "daylight_through_a_10_nm_film_percent": 26, "width_of_hyperbolic_range_eV": 0.0, "absorption_of_a_small_sphere_in_water_um2_per_um3": {"400 to 700 nm": 15, "700 to 1350 nm": 5.7}, "mean_interband_ε2_from_800_to_2500_nm": 24}, "structure": {"cell": {"a": 9.318, "c": 4.158}, "sites": [["Ba", "2c", "1/3", "2/3", 0], ["La", "3g", 0.253, 0, 0.5], ["Si", "1a", 0, 0, 0], ["Si", "3f", 0.7383, 0, 0], ["Si", "3g", 0.5978, 0, 0.5]], "relaxed_in": "r²SCAN", "starting_structure": "a calculated one, made by putting other elements into a structure from the Materials Project or the Crystallography Open Database and relaxing it with the learned potential PET-OMat"}, "ground_state": {"method": "r²SCAN", "program": "dft", "energy_above_hull_meV_per_atom": 14, "magnetic_order": "none"}, "notes_on_the_results": {"notes": ["The free electrons' plasma energy is 2.09 eV (1.1 across c and 3.3 along c). The plasmon is given for light polarised along c, where the crystal conducts best. That polarisation's ε₁ first rises through zero at 1.43 eV, but with an ε₂ of 16 that is too damped to count as a plasmon. The lowest zero that is sharp, or has little loss, is the plasmon at 12.39 eV.", "Up to 8 eV, the mean ε₂ of the transitions between bands has a local peak of 20 at 2.0 eV. For light polarised along c, the ε₂ of the transitions between bands is already over 1 at 0.3 eV, the lowest energy that is looked at, so no onset is given. A clear window, in which it stays under 1 just above the plasmon, is looked for only where the plasmon lies under 5 eV.", "At 633 nm, by axis, ε is 9.4 + 21i across c and −0.45 + 17i along c.", "The absorption of a small sphere of it in water has no strong, clear peak between 0.5 and 5 eV, but rises to 65 μm² per μm³ by 5 eV. The sphere's plasmon needs ε₁ near −3.5 and a small ε₂.", "From 0.3 eV, the lowest energy that is looked at, to 1.42 eV, ε₁ is negative for one polarisation and positive for another, and that is the widest of several such stretches. But to count as hyperbolic it has to be larger in size than ε₂ in both, and no such range is 0.05 eV wide. Within that stretch it comes nearest at 0.43 eV, where ε is 14 + 44i across c and −27 + 89i along c."]}, "run_times": {"this_property": ["r²SCAN single point with independent-particle optics (12 atoms, 275 k-points, 132 empty bands): 92 min on 4 vCPUs (AMD EPYC)."]}}